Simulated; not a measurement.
{"formula": "Sr4As", "space_group": "Pm-3m", "property": "a calculation that gave no result", "of": {"calculation": "magnetocrystalline anisotropy", "settings": {"functional": "r2SCAN", "self-consistent": false}}, "method": {"name": "magnetocrystalline anisotropy, for the crystal as relaxed in r²SCAN+rVV10", "program": "dft"}, "caution": "The crystal's structure or ground state is in some doubt; see the notes after the results.", "structure": {"cell": {"a": 6.17}, "sites": [["Sr", "1a", 0, 0, 0], ["Sr", "3c", 0, 0.5, 0.5], ["As", "1b", 0.5, 0.5, 0.5]], "relaxed_in": "r²SCAN+rVV10", "starting_structure": "a calculated one from the Alexandria database"}, "ground_state": {"method": "r²SCAN+rVV10", "program": "dft", "energy_above_hull_meV_per_atom": 115, "magnetic_order": "ferromagnetic", "kind_of_order_is_decided_in_this_method": false}, "notes_on_the_results": {"notes": ["No orbital moments are given, since the spins' response to spin–orbit coupling could not be solved. By its cubic symmetry the crystal has no anisotropy of second order.", "The remaining notes are on the crystal's structure and ground state.", "The magnetic order is undecided, since the lowest states are too close to rank with confidence. DFT often gives a metal weak moments that the real one lacks, so this one's may not be real."]}, "run_times": {"this_calculation": ["r²SCAN single point with force-theorem magnetic anisotropy, stopped by an error (5 atoms, 256 k-points, spin-polarised): 17 s on 16 vCPUs (Intel Xeon)."]}}